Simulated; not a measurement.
{"step": "CCHCHCCHCC* → CHCCHCC* + CHC*", "face": "Mo(110)", "about": "Part of a network of reactions for the thermal atomic layer deposition of Mo on itself. The slab was cut from the crystal at rev-vdW-DF2's lattice (a = 3.149 Å), and is 6.7 Å thick, with its lowest 50% of atoms held. In rev-vdW-DF2's tests of this slab with Cl, CO and an adatom, a finer k-mesh than the energies' moved an energy of adsorption by up to 0.03 eV (1.5%), a wider cell (where the site was the same) by 0.02 eV (0.8%), and more held layers by 0.02 eV (0.9%), where the percentages are of those energies' mean size. ", "method": "Plane-wave PAW DFT in our DFT code. rev-vdW-DF2 made the structures and vibrations, from starts that learned potentials proposed, and r²SCAN+rVV10, optB88-vdW and RPBE are single points on those structures. optB88-vdW is close kin to rev-vdW-DF2, so their agreement shows little, and RPBE has no dispersion, so it binds large fragments too weakly. A star marks what is adsorbed. Each fragment is alone in its cell on a clean face, where a film that grows is crowded and rough. Energies are electronic, with no zero-point energy unless they say so. The slab is Mo64, with its lowest 32 atoms held, in a cell of 1.12 nm² by 22.5 Å, with a dipole correction. Its k-mesh is 2×2 shifted for structures and 3×3 for energies, which are extrapolated from a Gaussian smearing of 0.2 eV. Each energy had a search for lower electronic states. rev-vdW-DF2's also tested for a magnet, and the other methods have spin only where it found one. Wavenumbers are with the slab held still, so by the reduced mass the stretch of a bond to one of its atoms is too low, by up to about half where that atom is much the lighter. Reactants and products are each at their lowest found, and apart, from runs that aren't among those timed here. Atoms count as bonded within 1.22 times the sum of their covalent radii plus 0.1 Å, and hollows of different stacking aren't told apart.", "search": "The learned potential PET-MAD began 18 scans and 40 guesses with the bonds half made, and refined the lowest, which it also tried at 24 other places. Another learned potential climbed from 32 copies of the lowest tops. DFT tried 1 of the lowest paths, and a lower one may exist. Moves between sites and conformers are taken to be faster than the step. One calculator jumped between all these structures, which is the likely cause of any warning on its trajectory's energy.", "known_errors": ["Against 15 barriers of small molecules on Ru, Rh, Ir and NiAl, derived from measurements (three are those of functionals that match molecular beams, one of them RPBE), the mean absolute error was 0.41 eV (46% of the mean size) in rev-vdW-DF2, 0.50 (55%) in r²SCAN+rVV10, 0.35 (39%) in optB88-vdW and 0.16 (18%) in RPBE. On average rev-vdW-DF2 put the 7 from the gas 0.56 eV (77%) too low, the 5 splittings on the surface 0.29 eV (31%) too low and the 3 recombinations 0.28 eV (22%) too high. In rev-vdW-DF2, 29 differences between them of over 0.2 eV (0.87 on average) were 58% off, and 86% had the right sign. So rev-vdW-DF2 missed our pass mark (0.2 eV and 25%, with differences under 50% off and 85% right in sign). RPBE met it. Trends between faces are barely tested. No measured case had a halogen, a precursor or a large ligand, or was on Mo or a silicide.", "A random 162 steps were searched again on PET-MAD alone, about three times as hard and from another seed. In rev-vdW-DF2 its top was over 0.1 eV lower (about 14% of a typical barrier) in 24, and that much higher in 11. Only 10 of the lower ones were converged saddles that lead to the products, and those were at most 0.5 eV lower.", "As a test of the program alone, VASP made r²SCAN+rVV10 single points on the same structures for 1099 steps of smaller fragments without spin. Its barriers differed from our DFT code's by a mean 0.004 eV (0.6% of their mean size), and by at most 0.03."], "outcome": "The top is a saddle that was converged on DFT's forces, with a negative curvature along its mode. DFT relaxations from its two sides gave the structures before and after it. Those could stop at 0.05 eV/Å, so either may be a shelf and no true minimum.", "top_above_the_reactants_eV": {"rev-vdW-DF2": 0.95, "r²SCAN+rVV10": 0.96, "optB88-vdW": 1.09, "RPBE": 1.09, "range": "0.14 eV, 14% of their mean size (0.14 eV without RPBE)"}, "reaction_energy_eV": {"rev-vdW-DF2": -0.62, "r²SCAN+rVV10": -0.67, "optB88-vdW": -0.53, "RPBE": -0.6, "range": "0.14 eV, 23% of their mean size (0.14 eV without RPBE)", "signs": "agree"}, "rates": {"about": "By transition-state theory, at kT/h over the highest in free energy of the top and the two sides, with no tunnelling, diffusion or count of equivalent paths. Where two fragments meet, a constant is per site, and is to be multiplied by both coverages. The adsorbate's atoms vibrate harmonically on a rigid slab, with imaginary modes and those under 50 cm⁻¹ raised to that, which understates the entropy of what is loosely bound.", "°C": [200, 300, 400], "forward": {"rev-vdW-DF2_zero_point_change_to_the_top_eV": -0.13, "rev-vdW-DF2_prefactor_over_the_top_at_300_°C_per_s": "6.0e+12", "log10_rate_constant_per_s": {"rev-vdW-DF2": [4.0, 5.6, 6.7], "r²SCAN+rVV10": [3.9, 5.5, 6.6], "optB88-vdW": [2.5, 4.4, 5.7], "RPBE": [2.5, 4.3, 5.6], "range": [1.5, 1.3, 1.1], "range_without_RPBE": [1.5, 1.2, 1.0]}}, "backward": {"rev-vdW-DF2_zero_point_change_to_the_top_eV": 0.0, "rev-vdW-DF2_prefactor_over_the_top_at_300_°C_per_s": "4.2e+12", "log10_rate_constant_per_s": {"rev-vdW-DF2": [-4.2, -1.2, 0.8], "r²SCAN+rVV10": [-4.8, -1.7, 0.4], "optB88-vdW": [-4.7, -1.7, 0.5], "RPBE": [-5.5, -2.3, -0.1], "range": [1.3, 1.1, 0.9], "range_without_RPBE": [0.6, 0.5, 0.4]}}}, "in_rev-vdW-DF2": {"apart": {"CCHCHCCHCC*": "C to 3 Mo (×4); C to 1 Mo (×3)", "CHC*": "C to 3 Mo (×2)", "CHCCHCC*": "C to 3 Mo (×4); C to 1 Mo"}, "along_the_path": {"before": {"eV_against_the_top_on_the_structures_mesh": -0.11, "parting_C6–C8_Å": 1.51, "bonded": "C to 3 Mo (×3); C to 2 Mo (×4)"}, "top": {"eV_against_the_top_on_the_structures_mesh": 0.0, "parting_C6–C8_Å": 1.8, "bonded": "C to 3 Mo (×7)"}, "after": {"eV_against_the_top_on_the_structures_mesh": -0.54, "parting_C6–C8_Å": 2.69, "bonded": "C to 3 Mo (×3); C to 2 Mo (×4)"}}, "at_the_top": {"bonds_to_the_slab_Å": {"C1–Mo(s)": [2.09, 2.17, 2.19], "C2–Mo(s)": [2.21, 2.22, 2.51], "C3–Mo(s)": [2.47, 2.66, 2.68], "C5–Mo(s)": [2.15, 2.19, 2.4], "C6–Mo(s)": [2.32, 2.34, 2.4], "C8–Mo(s)": [2.27, 2.41, 2.6], "C10–Mo(s)": [2.04, 2.17, 2.17]}, "own_bonds_Å": {"C1–C2": 1.41, "C2–C3": 1.47, "C3–C5": 1.47, "C5–C6": 1.49, "C6–C8": 1.8, "C8–C10": 1.43}, "bader_charge_e": -3.4, "bader_charges_e": {"C1": -0.75, "C2": -0.53, "C3": -0.13, "C5": -0.58, "C6": -0.45, "C8": -0.33, "C10": -0.84}, "work_function_eV": {"clean": 4.84, "with_it": 4.54}, "d_band_centre_of_the_bonded_atoms_when_clean_eV": -0.21, "largest_move_of_a_slab_atom_Å": 0.26, "wavenumbers_cm-1": "269i 200 229 294 328 348 390 421 432 451 468 487 521 533 569 586 741 774 840 913 921 1040 1101 1117 1184 1227 1277 2952 2978 2983", "structure_Å": "C1 0.00 0.00 1.41; C2 0.03 1.40 1.54; C3 -0.90 2.43 2.02; H4 -1.55 2.18 2.87; C5 -0.78 3.82 1.57; C6 -1.84 4.86 1.78; H7 -1.90 5.35 2.76; C8 -3.49 4.14 1.82; H9 -3.56 3.67 2.81; C10 -4.50 5.02 1.34; Mo(s) -1.42 0.81 -0.03; Mo(s) -0.28 -1.66 0.17; Mo(s) 1.54 0.77 0.06; Mo(s) 0.66 3.28 0.01; Mo(s) -2.26 3.25 0.13; Mo(s) -0.42 5.75 0.18; Mo(s) -3.05 5.99 0.05; Mo(s) -4.91 3.32 0.05; Mo(s) -5.82 5.98 0.12"}}, "run_times": ["a search for a fragment's poses with the learned potential PET-MAD (74 atoms): 142 s on 16 vCPUs (AMD EPYC).", "a search for a step's saddles with the learned potential PET-MAD (74 atoms): 413 s on 16 vCPUs (Intel Xeon).", "rev-vdW-DF2 search for a saddle and its ends in our DFT code, with the learned potential PET-MAD choosing the steps (74 atoms): 343 s on 16 vCPUs (AMD EPYC).", "rev-vdW-DF2 relaxation of a slab in our DFT code (64 atoms): 29 s on 16 vCPUs (AMD EPYC).", "rev-vdW-DF2 single point on a slab in our DFT code, with a search for lower electronic states, 3 runs (64 to 74 atoms): 19 to 293 s each on 16 vCPUs (AMD EPYC).", "r²SCAN+rVV10 single point on a slab in our DFT code, with a search for lower electronic states, 2 runs (64 to 74 atoms): 108 to 123 s each on 16 vCPUs (AMD EPYC).", "optB88-vdW single point on a slab in our DFT code, with a search for lower electronic states, 2 runs (64 to 74 atoms): 37 to 41 s each on 16 vCPUs (AMD EPYC).", "RPBE single point on a slab in our DFT code, with a search for lower electronic states, 2 runs (64 to 74 atoms): 32 to 35 s each on 16 vCPUs (AMD EPYC).", "searches for saddles and their ends with a learned potential, and not DFT (74 atoms): 14 s on one shared H100.", "rev-vdW-DF2 force constants of an adsorbate by finite differences in our DFT code, 2 runs (74 atoms): 352 to 358 s each on 16 vCPUs (AMD EPYC)."]}